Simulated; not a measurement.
{"material": "amorphous Al₆₀Hf₂₈Si₁₂ oxynitride with 44% N", "nominal_atomic_percent": {"Al": 25.07, "Hf": 11.7, "N": 25.62, "O": 32.6, "Si": 5.01}, "how_its_cells_were_made": "The learned potential PET-MAD-S 1.6 cooled 6 melts of about 100 atoms (starting temperature 3900 to 4400 K) at 85 to 97 K/ps, with its pressure corrected to DFT's, to 45% of their starting temperature, and then to 300 K in a few ps. VASP, in r²SCAN+rVV10 without spin, then relaxed each glass's atoms and volume at 0 K. Springs kept the hot anions from pairing. So fast a quench leaves more disorder than a real glass has, and the composition may really crystallise or unmix.", "cells": 6, "density": {"method": "The volume that VASP's r²SCAN+rVV10 gave after the learned potential's quench.", "known_error": "It was 4% from the measured density (root mean square) in 45 oxide glasses and dense films.", "g_per_cm3": 5.43}, "thermal_conductivity": {"method": "Calculated by the harmonic theory of Allen and Feldman, in r²SCAN+rVV10 without spin, by our plane-wave PAW DFT code. That relaxed each cell's atoms again at its volume, to 0.003 eV/Å, and found its force constants by perturbation theory, at 500 eV and Γ. They were interpolated to 4×4×4 wavevectors, with the long-ranged forces of the Born charges. A mode's diffusivity sums its couplings to the others by the heat flux, and we gave that sum's delta function a Gaussian's standard deviation of 1.4 to 1.5 meV, which is four spacings of the lower half of the modes. The modes have Bose–Einstein statistics, and the structure is frozen at every temperature. Anharmonicity, the long free paths of sound waves, any electrons' heat and a film's interfaces are left out.", "known_error": "It usually reads low, and it failed its check on films. For about 55 bulk oxide glasses at room temperature, it gave a median 0.8 of the measured value, and 0.65 to 1.1 for eight in ten. About a quarter of those were measured as diffusivities, which we multiplied by our own heat capacities. For 19 oxide and nitride films the median was 0.8 too, but that range was 0.5 to 1.6, and it predicted the changes between one laboratory's films no better than assuming none. In–Zn and In–Ga–Zn oxides read 0.45 to 0.75, and no oxide of Hf or Zr could be checked. Other temperatures are nearly unchecked, and the cold values can be much lower still, as Si₃N₄'s was at 100 K.", "numerical_tests": "In tests on three to fourteen oxide cells each, other k-points, a higher cutoff or HSE06 moved the value at 300 K by under 2%. Twice the atoms moved Al₂O₃'s by 2%, and SiO₂'s by −1 ± 8%. VASP's force constants, with our own sum, agreed within 3% in two cells.", "at_300_k_w_per_m_k": 0.936, "its_standard_error_over_the_cells": 0.02, "by_cell_at_300_k_w_per_m_k": {"1": 1.02, "2": 0.934, "3": 0.868, "4": 0.941, "5": 0.904, "6": 0.949}, "thermal_diffusivity_at_300_k_mm2_per_s": 0.394, "by_temperature_w_per_m_k": {"100 K": 0.36, "150 K": 0.562, "200 K": 0.724, "250 K": 0.845, "300 K": 0.936, "400 K": 1.05, "500 K": 1.12, "600 K": 1.17}}, "minimum_thermal_conductivity": {"method": "Cahill and Pohl's formula, for comparison, with the speeds of sound from Voigt's averages of VASP's r²SCAN+rVV10 elastic constants. For those a learned potential proposed how the ions follow a strain.", "known_error": "For about 75 oxides and nitrides, the value at 300 K was a median 1.0 times the measured one, and 0.7 to 1.6 for eight in ten. Such cells' Young's moduli average about a fifth under the measured ones, so the speeds are probably a tenth low.", "longitudinal_and_transverse_speeds_km_per_s": [6.52, 3.5], "at_300_k_w_per_m_k": 1.2, "at_high_temperature_w_per_m_k": 1.5}, "thermodynamics": {"method": "Our harmonic sums over the same r²SCAN+rVV10 modes of our DFT code, at constant volume.", "known_error": "They weren't checked against measurements. They leave out anharmonicity, expansion, the glass transition and the configurational entropy.", "heat_capacity_j_per_g_k": {"100 K": 0.144, "150 K": 0.237, "200 K": 0.318, "250 K": 0.385, "300 K": 0.438, "400 K": 0.511, "500 K": 0.555, "600 K": 0.583}, "vibrational_entropy_at_300_k_j_per_k_and_mole_of_atoms": 14.9, "zero_point_energy_mev_per_atom": 87.0}, "vibrations": {"method": "Our sums over the same harmonic r²SCAN+rVV10 modes and Allen–Feldman diffusivities of our DFT code, with the cells pooled. A participation ratio is 1 where all atoms share a mode's energy equally.", "known_error": "They weren't checked against measurements. In four cells of various glasses, VASP's wavenumbers agreed within about 5 cm⁻¹ (root mean square). So small a cell describes the lowest band poorly, and overstates a localised mode's participation ratio.", "columns": ["per cent of the modes", "their mean diffusivity in mm²/s", "per cent of the conductivity at 300 K", "their mean participation ratio at Γ", "per cent of the infrared intensity at Γ, by the Born charges of every cell"], "by_wavenumber_per_cm": {"0 to 100": [5.2, 0.618, 12.3, 0.12, 0.5], "100 to 200": [12.1, 0.393, 17.4, 0.26, 2.7], "200 to 300": [13.7, 0.445, 20.7, 0.43, 6.1], "300 to 400": [13.5, 0.462, 19.0, 0.44, 9.0], "400 to 500": [12.4, 0.377, 12.4, 0.41, 11.8], "500 to 600": [11.8, 0.303, 7.9, 0.37, 17.1], "600 to 700": [10.2, 0.269, 5.0, 0.29, 20.2], "700 to 800": [9.0, 0.241, 3.1, 0.23, 15.1], "800 to 900": [6.7, 0.215, 1.6, 0.16, 8.8], "900 to 1000": [3.9, 0.151, 0.5, 0.08, 5.5], "1000 to 1100": [1.6, 0.103, 0.1, 0.04, 2.9], "1100 to 1200": [0.1, 0.018, 0.0, 0.02, 0.3]}}, "dielectric_response": {"method": "Perturbation theory in r²SCAN+rVV10 by our DFT code, on a shifted 2×2×2 mesh, with the ions' part from the harmonic modes at Γ. One soft mode can dominate that part in a cell, so these are medians over every cell.", "known_error": "These weren't themselves checked against measurements. In 356 oxide cells both constants were a median 2% above those of a method in VASP, whose static constant erred by about 25% against measured oxides. That one was 1.6 to 1.8 times too high for five of nine films with much La or Zr, and only 0.4 to 0.6 of the four highest measured constants, those of Nb₂O₅, SrTa₂O₆, LaLuO₃ and a bismuth borate.", "electronic_dielectric_constant": 4.13, "static_dielectric_constant": 13.1, "mean_born_charges_e": {"Al": 2.81, "Hf": 4.47, "N": -2.58, "O": -2.22, "Si": 3.13}}, "run_times": ["r²SCAN+rVV10 relaxation, perturbation theory with a field and Allen–Feldman sums in our DFT code, 6 runs (98 to 103 atoms): 379 to 518 s each on 16 vCPUs (AMD EPYC)."]}